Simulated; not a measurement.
{"formula": "Mg2TeS", "space_group": "R3m", "property": "Bader charges", "method": {"name": "r²SCAN+rVV10, with Bader's analysis of the density", "program": "our DFT code", "known_error": "In our tests on over 100 crystals, our DFT code's and VASP's mean charges of an element differed by 0.01 e in the median, and by about 0.3 e at most, in perchlorates, where our DFT code's match a calculation with all the electrons."}, "notes": ["A Bader charge is not an oxidation state: in a salt it's usually smaller, and in an alloy it also counts how the atoms share the space.", "Our own script averages the atoms' charges, and gives any maximum of the density on a bond between two like atoms of a non-metal or metalloid to those atoms.", "The values leave out spin–orbit coupling.", "The remaining notes are on the crystal's structure and ground state.", "The gap in r²SCAN+rVV10 is typically 20 to 30% too narrow, by our tests.", "With spin–orbit coupling a gap in r²SCAN+rVV10 is usually too narrow, so it needn't be nearer the real one than the gap without."], "caution": "The crystal's structure or ground state is in some doubt; see the notes after the results.", "structure": {"cell": {"a": 4.26, "c": 21.056}, "sites": [["Mg", "3a", 0, 0, 0], ["Mg", "3a", 0, 0, 0.4805], ["Te", "3a", 0, 0, 0.6124], ["S", "3a", 0, 0, 0.1159]], "relaxed_in": "r²SCAN+rVV10", "starting_structure": "a calculated one from the Materials Project"}, "values": {"mean_charges_e": {"Mg": 1.64, "Te": -1.6, "S": -1.69}, "mean_basin_volumes_Å3": {"Mg": 7.0, "Te": 53.3, "S": 43.0}}, "ground_state": {"method": "r²SCAN+rVV10", "program": "our DFT code", "energy_above_hull_meV_per_atom": 97, "magnetic_order": "none"}, "notes_on_the_results": {"notes": ["The remaining notes are on the crystal's structure and ground state.", "Another structure of this formula, one from Alexandria in space group I-42d, lies 42 meV per atom below the crystal."]}, "run_times": {"this_property": ["Our DFT code, r²SCAN+rVV10 single point with Bader charges (4 atoms, 392 k-points): 10 s on 4 vCPUs (AMD EPYC)."]}}